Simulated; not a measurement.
{"formula": "AgInP2Se6", "space_group": "P-31c", "property": "point defect", "of": {"defect": "In vacancy"}, "method": {"name": "DD-RSH-CAM supercell at one k-point, with the atoms held where r²SCAN+rVV10 left them after a search in PBEsol, and corrected for its size", "program": "VASP 6.6.1, with our DFT code for the band gap and the permittivities, and pydefect 0.10.1 for the correction"}, "notes": ["Charges from +1 to −3 were calculated, in a supercell of 60 atoms whose images lie 11.2 Å apart. There, at one mean-value k-point, away from Γ, VASP relaxed 17 defect structures with PBEsol, and then, with r²SCAN+rVV10, the best at each charge that the defect held. A relaxation stops, often at its first step in the second functional, once it is predicted to gain under 4 meV more in the first or 8 meV in the second, and that gain is counted. One that runs out of steps may have up to 50 meV left. The size correction (after Kumagai and Oba) uses a static permittivity of 6.7 to 16.1 by axis.", "The remaining notes are on the crystal's structure and ground state.", "r²SCAN+rVV10 puts Cu's and Ag's filled d levels too high, so such a compound's gap is typically 0.6 to 1.1 eV too narrow, and can close."], "caution": "Some of these results are doubtful; see the notes after them.", "values": {"stable_charges": null, "transition_levels": null}, "structure": {"cell": {"a": 6.492, "c": 13.416}, "sites": [["Ag", "2c", "1/3", "2/3", 0.25], ["In", "2a", 0, 0, 0.25], ["P", "4f", "1/3", "2/3", 0.6656], ["Se", "12i", 0.0159, 0.3373, 0.6183]], "relaxed_in": "r²SCAN+rVV10", "starting_structure": "a measured one from the Crystallography Open Database"}, "ground_state": {"method": "r²SCAN+rVV10", "program": "our DFT code", "energy_above_hull_meV_per_atom": 0, "magnetic_order": "none"}, "notes_on_the_results": {"notes": ["VASP then ran DD-RSH-CAM on six of the defect's structures and on the perfect cell, with the atoms held. Those are the states that were stable in r²SCAN or might become so, and the hybrid hasn't tested any other charge. The valence-band top is the perfect cell's highest level, moved by r²SCAN's step from its k-point to the true top, and the gap of 1.8 eV is DD-RSH-CAM's by our DFT code. DD-RSH-CAM's share of exact exchange falls from 100% at short range to 13% at long range, which is the inverse of the crystal's electronic permittivity, and is half way between at 0.4 Å.", "Its levels in DD-RSH-CAM aren't settled, since at a charge of 0 a carrier has a wide orbital, which in so small a cell gains up to 0.2 eV too much by exchange with itself.", "Counting from the valence-band top, the study from r²SCAN+rVV10's energies, in HSE06's gap of 1.4 eV, has (0/−1) at 0.22 eV; (−1/−2) at 0.23 eV; (−2/−3) at 1.33 eV. That puts (0/−1) 1.23 eV, (−1/−2) 1.21 eV and (−2/−3) 0.11 eV below HSE06's conduction-band bottom.", "These further numbers aren't settled. By DD-RSH-CAM's own states, at +1, 0, −1, −2 and −3, (0/−1) lies 0.58 eV above the valence-band top, (−1/−2) lies 0.77 eV below the conduction-band bottom and (−2/−3) lies 0.31 eV below the conduction-band bottom. The energy of so spread a hole depends on the cell. At its one k-point, the perfect crystal's highest filled level lies 0.10 eV below the valence-band top, and the hole gains up to 0.20 eV by exchange with itself."], "on_the_method": {"known_error": "This sort of defect wasn't checked systematically, but donors' levels deeper than 0.1 eV were 0.4 eV from measured ones on average, and anion vacancies' 0.2 eV."}}, "run_times": {"this_property": ["Our DFT code, r²SCAN DFPT permittivity and Born charges with their ground state (20 atoms, 75 k-points, further k-points of its own for the field's response): 7.2 min on 4 vCPUs (Intel Xeon 6975P-C).", "Our DFT code, RPA@r²SCAN dielectric matrix at one q-point with its ground state (20 atoms, 4 k-points, 2,043 empty bands, 150 eV screening cutoff): 1.8 min on 16 vCPUs (AMD EPYC).", "Our DFT code, DD-RSH-CAM single point (20 atoms, 48 k-points): 4.0 min on 16 vCPUs (AMD EPYC).", "Our DFT code, DD-RSH-CAM's screened stand-in single point with band energies (20 atoms, 48 k-points, bands at 2 k-points): 3.1 min on 32 vCPUs (AMD EPYC).", "Our DFT code, r²SCAN single point, 2 runs (20 atoms): 15 s (32 k-points) and 25 s (108 k-points) on 4 vCPUs (AMD EPYC).", "Our DFT code, r²SCAN single point with band energies, 5 runs (20 atoms, 75 k-points): from 8 s (bands at 15 k-points) to 16 s (bands at 55 k-points) on 16 vCPUs (AMD EPYC), summing to 51 s.", "Our DFT code, HSE06 single point with band energies (20 atoms, 48 k-points, bands at 2 k-points): 2.8 min on 32 vCPUs (AMD EPYC).", "Our DFT code, HSE06 single point (20 atoms, 48 k-points): 3.5 min on 16 vCPUs (AMD EPYC).", "Our DFT code, r²SCAN single point with band energies (20 atoms, 48 k-points, bands at 4 k-points): 24 s on 4 vCPUs (AMD EPYC).", "Our DFT code, r²SCAN DFPT Γ-point phonons, permittivity and Born charges with their ground state (20 atoms, 75 k-points, further k-points of its own for the field's response): 3.4 min on 16 vCPUs (AMD EPYC).", "pydefect, finite-size charge corrections, 38 runs: 2 to 8 s each on 4 vCPUs (AMD EPYC), summing to 2.1 min.", "Its runs, timed or not, include those on the perfect crystal, and the semilocal search for the defect's structures."]}}